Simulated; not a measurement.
{"formula": "Ni3Pa2O8", "space_group": "C2/m", "property": "band gap", "method": {"name": "HSE06, without phonons or spin–orbit coupling, but for the values that name the coupling", "program": "dft", "known_error": "In our tests on 44 magnetic insulators of 3d metals, HSE06 missed the measured gap, mostly an edge of absorption, by 0.7 eV on average, and was usually too wide."}, "notes": ["Whether the gap is direct is judged in the zone of the magnetic cell, which is twice as large as the crystal's primitive cell and folds its bands.", "Excitations within a partly filled d shell can absorb light far below this gap.", "That is with the moments along c, and is only an estimate, since a magnet's band edges may be other states in the two methods.", "The remaining notes are on the crystal's structure and ground state.", "Few compounds of Pa have been made, so a missing competing phase is likelier than usual.", "r²SCAN+U can choose the wrong magnetic order, or give one to a crystal that really has none."], "values": {"band_gap_eV": 4.0, "gap_type": "direct", "least_direct_gap_eV": 4.0, "band_gap_with_spin_orbit_eV": 3.85, "sizes_of_the_largest_moments_within_atomic_spheres_μB": {"Ni": 1.72, "O": 0.13}}, "structure": {"cell": {"a": 9.327, "b": 6.841, "c": 4.956, "beta": 91.13}, "sites": [["Ni", "2a", 0, 0, 0], ["Ni", "4h", 0, 0.2239, 0.5], ["Pa", "4i", 0.3066, 0, 0.0668], ["O", "4i", 0.1198, 0, 0.3304], ["O", "4i", 0.4416, 0, 0.7331], ["O", "8j", 0.1407, 0.2002, 0.8296]], "relaxed_in": "r²SCAN+U (U = 2.4 eV on Ni)", "starting_structure": "a calculated one from the Alexandria database"}, "ground_state": {"method": "r²SCAN+U", "program": "dft", "energy_above_hull_meV_per_atom": 128, "band_gap_eV": 2.73, "band_gap_with_spin_orbit_eV": 2.58, "magnetic_order": "antiferromagnetic"}, "notes_on_the_results": {"notes": ["The gap with spin–orbit coupling is HSE06's, less the 0.15 eV that the coupling takes from the gap in r²SCAN+U on this structure."]}, "run_times": {"this_property": ["HSE06 single point with band energies (26 atoms, 24 k-points, bands at 5 k-points, spin-polarised): 6.4 min on 16 vCPUs (AMD EPYC)."]}}